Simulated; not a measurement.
{"formula": "WMnCo", "space_group": "Imma", "property": "magnetocrystalline anisotropy and orbital moments", "method": {"name": "r²SCAN with spin–orbit coupling, in the projected form, by second variation, summed by tetrahedra, without the spins' canting", "program": "dft", "known_error": "On 20 ferromagnetic metals in our tests, given their measured structures and orders, it had the measured easy direction for 16 and the anisotropy constant within a factor of two for 10, but another order can reverse its sign. r²SCAN has no unique form for spins that can tilt. On 60 random magnets with small cells, in the DFT code but with smearing, older PAW data and coarser k-meshes, the spin–orbit part in its multicollinear form, which we trust less, differed from the projected form's by a median of 21%, and had the other sign for 6."}, "notes": ["These values belong to the calculated collinear order, which may well not be the real one, and another order would have others.", "With so heavy an element, second variation can be a third off a self-consistent result.", "The anisotropy is for 0 K, and includes the dipolar energy. We haven't tested the orbital moments against measurements.", "The remaining notes are on the crystal's structure and ground state.", "r²SCAN puts the magnetic metals Cr, Fe and Co too low in energy beside many of their compounds, so one that has been made can seem unstable, most of all where that element is among its competing phases.", "r²SCAN can give a metal moments that are too large, or that the real one lacks, and can choose the wrong order."], "structure": {"cell": {"a": 4.673, "b": 4.79, "c": 6.683}, "sites": [["W", "4e", 0, 0.25, 0.6281], ["Mn", "4c", 0.25, 0.25, 0.25], ["Co", "4a", 0, 0, 0]], "relaxed_in": "r²SCAN", "starting_structure": "a calculated one from the Alexandria database"}, "values": {"anisotropy_constant_MJ_per_m3": 5.97, "anisotropy_energy_meV_per_magnetic_atom": 1.4, "easy_axis": "b", "hard_axis": "c", "direction_is_clear_of_the_k_point_error": true, "orbital_moments_μB": {"spins along b": {"Mn": 0.016}, "spins along a": {"Mn": 0.043}}}, "ground_state": {"method": "r²SCAN", "program": "dft", "energy_above_hull_meV_per_atom": 188, "magnetic_order": "antiferromagnetic"}, "notes_on_the_results": {"notes": ["In the calculated order, spins are opposed in all of the Mn–Mn pairs at 2.34 Å. The real crystal's pattern can be another.", "Spin–orbit coupling is added to the collinear state by second variation. In r²SCAN the spin moments within atomic spheres are Mn ±2.65 μB.", "The easiest direction is b. Spins along a cost 1.39 meV per magnetic atom more, and along c, the hardest, 1.53. The barrier between the first two is K = 5.97 MJ/m³, to within about 0.15 from the k-points and how they are summed.", "In meV per magnetic atom, the energy along a less that along b is made of +1.39 from spin–orbit coupling in second variation with smearing, −0.07 from removing the smearing and +0.08 from the dipolar fields between the atoms (without a sample's shape). Half the change in each element's spin–orbit energy is W +1.13, Mn +0.35, Co −0.12. That splits what two elements cause together equally between them, and would add up to the first part if second order were exact.", "Orbital moments are means over a site's atoms, projected on orthogonalised (Löwdin) atomic orbitals, in second variation, and positive where parallel to the atom's spin.", "The dipolar part is summed over the spin density of the run without spin–orbit coupling. It leaves out each atom's field on itself, taking an atom to be all the points that lie nearest to it.", "In its projected form, r²SCAN sees the spin density only along the direction that is being tested, so a tilt of the spins away from that direction has no exchange field. Symmetry lets the spins cant when they lie along some of these directions. The projected form leaves out the energy of that canting, which can exceed the whole anisotropy, and reverse its sign.", "The finest k-mesh has 4,096 points. The directions' energies are summed on it by tetrahedra, which have no smearing but converge more slowly with the k-mesh. The density, the spin and orbital moments and the elements' shares have a Gaussian smearing of 0.1 eV. The PAW data and the cutoff, of 561 eV, are the defaults of the DFT code.", "The remaining notes are on the crystal's structure and ground state.", "The crystal's relaxation began in space group Ima2 with 6 atoms in the primitive cell, and ended within 0.03 Å of the higher symmetry of space group Imma."]}, "run_times": {"this_property": ["r²SCAN single point (6 atoms, 8×8×8 k-mesh, spin-polarised): 24 s on 4 vCPUs (Intel Xeon).", "NumPy and SciPy, dipolar sum over the spin density: 2 s on 4 vCPUs (Intel Xeon).", "r²SCAN single point with force-theorem magnetic anisotropy, continued from the converged state (6 atoms, 8×8×8 k-mesh, 16×16×16 k-mesh for the non-self-consistent bands, spin-polarised): 4.0 min on 4 vCPUs (Intel Xeon).", "Together these used 18 vCPU-minutes."]}}